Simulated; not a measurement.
{"formula": "NbFeGa", "space_group": "Imma", "property": "plasma frequency and Fermi velocity", "method": {"name": "r²SCAN", "program": "The DFT code and BoltzTraP2 26.3.1", "known_error": "In our tests on 28 metals, its plasma frequencies missed the measured ones by 13% in the median and were mostly too high, most of all in the magnets Fe and FeSn, at 1.7 and 2.6 times the measured."}, "notes": ["BoltzTraP2 interpolated the bands from 369 irreducible k-points. The sums over the Fermi surface are at 300 K, without spin–orbit coupling. The plasma frequency is Drude's, unscreened. All electrons are taken to have one mean free path λ, which isn't calculated. Correlations that make electrons heavier are left out.", "These are the figures of the magnetic order that is given, and can change much with that order.", "The remaining notes are on the crystal's structure and ground state.", "r²SCAN puts the magnetic metals Cr, Fe and Co too low in energy beside many of their compounds, so one that has been made can seem unstable, most of all where that element is among its competing phases.", "r²SCAN can give a metal moments that are too large, or that the real one lacks, and can choose the wrong order."], "structure": {"cell": {"a": 4.879, "b": 5.056, "c": 7.01}, "sites": [["Nb", "4e", 0, 0.25, 0.6264], ["Fe", "4c", 0.25, 0.25, 0.25], ["Ga", "4a", 0, 0, 0]], "relaxed_in": "r²SCAN", "starting_structure": "a calculated one from the Alexandria database"}, "values": {"plasma_frequency_eV": 3.6, "rms_fermi_velocity_1e5_m_per_s": 3.58, "resistivity_times_mean_free_path_1e-16_ohm_m2": 14.8, "lowest_plasma_frequency_eV": 3.49, "highest_plasma_frequency_eV": 3.77, "resistivity_times_mean_free_path_along_best_axis_1e-16_ohm_m2": 13.3, "resistivity_times_mean_free_path_along_worst_axis_1e-16_ohm_m2": 16.1, "spin_polarisation_of_current_percent": 13}, "ground_state": {"method": "r²SCAN", "program": "dft", "energy_above_hull_meV_per_atom": 22, "magnetic_order": "ferromagnetic"}, "notes_on_the_results": {"notes": ["The plasma frequency is 3.77 eV along b, 3.53 along c and 3.49 along a, with a root mean square of 3.60.", "The resistivity times λ is 13.3 × 10⁻¹⁶ Ω m² along b, 15.3 along c and 16.1 along a, with a harmonic mean of 14.8.", "The mean plasma frequency is 2.70 eV for the majority spin and 2.38 eV for the minority spin, which add in squares. In these sums the two spins have 0.25 and 0.31 states per eV and atom, with root-mean-square velocities of 4.02 and 3.19 × 10⁵ m/s. With one relaxation time, the current's spin polarisation is 13%, in favour of the majority spin."]}, "run_times": {"this_property": ["r²SCAN single point with band energies, 3 runs (6 atoms, 1,024 k-points, spin-polarised): from 13 s (bands at 171 k-points) to 16 s (bands at 320 k-points) on 16 vCPUs (AMD EPYC), summing to 44 s.", "BoltzTraP2, band interpolation and Boltzmann transport, 2 runs (6 atoms, 9 bands): 6 s (171 irreducible k-points) and 6 s (369 irreducible k-points) on 4 vCPUs (AMD EPYC).", "Together these used 13 vCPU-minutes."]}}